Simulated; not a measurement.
{"formula": "Ni2Pt9Au", "space_group": "P4/mmm", "property": "magnetic ground state among collinear orders", "method": {"name": "r²SCAN", "program": "dft", "known_error": "On metals of V to Ni other than oxides and halides in our tests, it told rightly whether a magnet has a net moment or is an antiferromagnet in 82 of 96, made strong magnets' net moments 14% too large on average, and gave moments to 13 of 22 that have no magnetic order. Its competing phases and elements may have used any of our builds. Put on one zero, their energies agreed within 0.13 meV per atom in nine of ten, but about one magnetic run in fifty ended in another state."}, "notes": ["The moments are spins alone, and a site's is that within a sphere whose radius is about 0.4 of its atom's shortest bond.", "The values with spin–orbit coupling rest on a further run, with no atom moved and the spins started along c. All the others leave it out.", "Plain r²SCAN's moments in the antiferromagnetic metals that we tested were about right where the measured ones are large, but 1 to 2 μB too high where those are about 2 μB or less. Plain r²SCAN also gives moments, small or large, to many metals that have no magnetic order."], "caution": "Some of these results are doubtful; see the notes after them.", "values": {"magnetic_order": "antiferromagnetic", "kind_of_order_is_decided_in_this_method": true, "net_moment_μB_per_formula_unit": 0.0, "site_moments_μB": {"Ni": [1.1, -1.1]}, "with_spin_orbit": {"sizes_of_spin_moments_μB": {"Ni": 1.06}}, "without_it_on_the_same_k_points": {"sizes_of_spin_moments_μB": {"Ni": 1.11}}, "list_of_orders": [{"order": "the ground state's order (spins opposed in all of the Ni–Ni pairs at 3.80 Å, all at 3.90 Å and all at 7.87 Å)", "energy_meV_per_magnetic_atom": -9.7}, {"order": "spins opposed in all of the Ni–Ni pairs at 3.80 Å, all at 3.90 Å and none at 7.87 Å", "energy_meV_per_magnetic_atom": -6.0}, {"order": "spins opposed in none of the Ni–Ni pairs at 3.80 Å, all at 3.90 Å and all at 7.87 Å", "energy_meV_per_magnetic_atom": -2.0}, {"order": "parallel spins", "energy_meV_per_magnetic_atom": 0}]}, "structure": {"cell": {"a": 3.892, "c": 11.724}, "sites": [["Ni", "2g", 0, 0, 0.3364], ["Pt", "1c", 0.5, 0.5, 0], ["Pt", "2e", 0, 0.5, 0.5], ["Pt", "2h", 0.5, 0.5, 0.3389], ["Pt", "4i", 0, 0.5, 0.1774], ["Au", "1a", 0, 0, 0]], "relaxed_in": "r²SCAN", "starting_structure": "a calculated one from the Alexandria database"}, "ground_state": {"method": "r²SCAN", "program": "dft", "energy_above_hull_meV_per_atom": 34}, "notes_on_the_results": {"notes": ["By their coarse meshes of k-points, the list's energies can be several meV off.", "Spins are opposed in all of the Ni–Ni pairs at 3.84 Å and in all at 3.89 Å.", "This is the lowest state found from 13 collinear starts. The list's distances and energies, per Ni, are from rougher runs with fewer k-points, on the structure relaxed from parallel spins. With the two compared states relaxed and with the full k-points, this state lies 11.3 meV per Ni below parallel spins. The list leaves out further states, from +0.7 up."]}}